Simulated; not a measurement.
{"formula": "HfCuAl2", "space_group": "Cmcm", "property": "orbital make-up of the electronic states", "method": {"name": "r²SCAN, with Löwdin's projections of the states", "program": "our DFT code", "known_error": "In our tests on 61 crystals, our DFT code and VASP agreed within 0.05 eV on a centre and 1 point on a share nine times in ten, but another choice of orbitals often changes a share by 10 to 60% of itself, and typically moves a centre by 0.1 eV, or by 0.3 for an early metal's d and 0.7 for a metal's p."}, "notes": ["Our DFT code projects the states on free atoms' orbitals, made orthogonal by Löwdin's method, and our own script averages over energy, so counts and shares are approximate.", "A shell's centre is the mean energy of the middle 80% of its filled states, over all its element's atoms, and its marks are the means around their 10% and 90% points. Its count includes its share of the bonds, so a formally empty shell has one too.", "Energies are from the Fermi level, and states are counted down to −12 eV, or −17 for Hf 5d and Al 3p. A shell may have gaps between its marks, so its centre is a mean and needn't be a level. Weight in a distant band can pull a mark far out, and the centre too.", "Densities of states are of both spins, and are converged to about 5%, except beside narrow peaks and in dips. Those at the Fermi level are averaged over about 0.1 eV, so beside a steep edge they take in its tail.", "The rest of the states lies in shells that aren't named, such as most elements' outer s, or in no orbital, as between the atoms. Most metals' empty p shells aren't projected on, so their neighbours' counts and shares take in part of that weight.", "These states are calculated without spin–orbit coupling, which would split Hf 5d."], "values": {"filled_shells": {"Hf 5d": {"electrons_per_atom": 3.2, "centre_eV": -2.28, "lower_mark_eV": -6.0, "upper_mark_eV": -0.2}, "Cu 3d": {"electrons_per_atom": 9.7, "centre_eV": -4.16, "lower_mark_eV": -4.9, "upper_mark_eV": -3.1}, "Al 3p": {"electrons_per_atom": 2.4, "centre_eV": -3.53, "lower_mark_eV": -7.4, "upper_mark_eV": -0.9}}, "states_at_the_fermi_level_per_eV_per_atom": 0.64, "mean_states_per_eV_per_atom_in_ranges_from_the_fermi_level": {"−1.5 to 0 eV": 0.46, "−0.3 to 0 eV": 0.64, "0 to 0.3 eV": 0.54, "0 to 1.5 eV": 0.47}, "shares_at_the_fermi_level_percent": {"Hf 5d": 57, "Al 3p": 24, "Cu 3d": 7, "the rest": 12}, "states_at_the_fermi_level_per_eV_per_atom_of_its_element": {"Hf 5d": 1.44, "Cu 3d": 0.18, "Al 3p": 0.31}}, "structure": {"cell": {"a": 3.957, "b": 9.702, "c": 6.615}, "sites": [["Hf", "4c", 0, 0.0689, 0.25], ["Cu", "4c", 0, 0.779, 0.25], ["Al", "8f", 0, 0.3685, 0.0557]], "relaxed_in": "r²SCAN", "starting_structure": "a calculated one from the Alexandria database"}, "ground_state": {"method": "r²SCAN", "program": "our DFT code", "energy_above_hull_meV_per_atom": 71, "magnetic_order": "none"}, "notes_on_the_results": {"notes": ["Within 1.5 eV of the Fermi level the density of states, per eV and atom and averaged over about 0.1 eV, is highest (0.68) at the lower end of that range. Within 1.5 eV of the Fermi level it is lowest (0.30) at −0.90 eV."]}, "run_times": {"this_property": ["Our DFT code, r²SCAN single point with density of states (8 atoms, 600 k-points, 3,240-point k-mesh for the density of states): 39 s on 16 vCPUs (Intel Xeon)."]}}